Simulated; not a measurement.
{"formula": "Hf3NiPd3As4", "space_group": "Pm", "property": "lattice thermal conductivity", "of": {"temperature_K": 300}, "method": {"name": "the phonons' Boltzmann equation with three-phonon, four-phonon and isotope scattering but none by electrons, and wave-like tunnelling between branches, on forces from r²SCAN", "program": "The DFT code, phono3py 4.13 and FourPhonon 1.3, with our own scripts for the force constants", "known_error": "In our test of r²SCAN near 300 K on 44 crystals that are bonded in three dimensions, it lay typically 13% above single crystals' measured values and 50% above polycrystals', and one in ten was off by a factor of 2. None of those was a metal or a magnet, or held hydrogen."}, "notes": ["Ni and Pd are ordered here on sites with like surroundings, over which a real sample may mix them at random. The conductivity is the ordered model's. Scattering by disorder is left out, so the disordered alloy's may be several times lower, above all where it mixes unlike masses.", "The conductivity is a mean over directions, for the perfect lattice as it is at 0 K, whether or not that survives to this temperature.", "The force constants were fitted to the forces in 142 randomly displaced supercells, without the long-range forces of Born charges, which need a gap.", "In r²SCAN the crystal has no gap, or one of under 0.1 eV. Heat that electrons carry, which is most of a good metal's, is left out, and so is their scattering of phonons. In our test, InAs, InSb and black phosphorus, whose calculated gaps are under 0.1 eV, came within 13% of their measured conductivities. Cu, TiC and θ-TaN came within 15% of the lattice's part in published calculations that have that scattering, but W was 4 times as high. Al was about 2 to 3.5 times as high as published even without it. TiN, HfN, TaC and NbC, which were checked for their high values, were 4 to 9 times as high as published lattice parts.", "The strongest bonds set the cubic forces' share, which says little of a loosely held atom.", "The carriers' medians are weighted by the heat that each mode carries, and that of the free path needn't be the product of the other two. These medians follow whichever modes still carry the heat, so more scattering can raise them.", "Branches are counted from the lowest at each wavevector.", "The phonons' mesh has 819 wavevectors, and a listed mode's share of the heat is that of all its equivalent wavevectors together. The modes nearest Γ also stand for the longer waves that the mesh misses, so their shares, and those of the lowest frequencies, depend on the mesh.", "Tunnelling between branches is in the conductivity, and is left out of the shares of the heat and of the medians.", "An element's sites are numbered in the order in which the structure lists them.", "The heat capacity and the diffusivity too are the vibrations' alone.", "The supercells' electrons are smeared by 0.2 eV, which weakens any anomaly that comes from the Fermi surface.", "Wavevectors q are in the reciprocal axes of the conventional cell.", "The values leave out spin–orbit coupling."], "structure": {"cell": {"a": 6.555, "b": 3.865, "c": 7.588, "beta": 89.95}, "sites": [["Hf", "1a", 0, 0, 0], ["Hf", "1a", 0.4948, 0, 0.1273], ["Hf", "1b", 0.575, 0.5, 0.5077], ["Ni", "1b", 0.6666, 0.5, 0.8751], ["Pd", "1a", 0.4121, 0, 0.757], ["Pd", "1a", 0.8849, 0, 0.3851], ["Pd", "1b", 0.1843, 0.5, 0.2586], ["As", "1a", 0.2883, 0, 0.4465], ["As", "1a", 0.8027, 0, 0.7053], ["As", "1b", 0.2776, 0.5, 0.9331], ["As", "1b", 0.779, 0.5, 0.1776]], "relaxed_in": "r²SCAN", "starting_structure": "a calculated one from the Open Quantum Materials Database"}, "values": {"conductivity_W_per_m_K": 2.8, "conductivity_by_axis_W_per_m_K": {"a": 2.2, "b": 3.3, "c": 3.0}, "isotopically_pure_conductivity_W_per_m_K": 2.8, "conductivity_in_100_nm_grains_W_per_m_K": 1.9, "conductivity_by_axis_within_one_100_nm_grain_W_per_m_K": {"a": 1.4, "b": 2.3, "c": 1.9}, "frequency_below_which_heat_is_carried_in_100_nm_grains_cm-1": {"50%": 49, "90%": 95}, "percent_of_heat_by_the_lowest_three_branches_in_100_nm_grains": 77, "lattice_thermal_diffusivity_mm2_per_s": 1.2, "isochoric_heat_capacity_MJ_per_m3_K": 2.26, "heat_carriers": {"median_free_path_nm": 39, "median_speed_km_per_s": 2.2, "median_lifetime_ps": 16, "percent_of_heat_capacity_that_carries_half_the_heat": 0.55}, "frequency_below_which_heat_is_carried_cm-1": {"50%": 41, "90%": 83}, "percent_of_heat_by_frequency_cm-1": {"0 to 20": 10, "20 to 40": 38, "40 to 60": 27, "60 to 80": 13, "80 to 100": 6, "100 to 120": 2, "over 120": 3}, "percent_of_heat_by_branch": {"1": 26, "2": 25, "3": 33, "4": 4, "5": 3, "6": 2, "7 to 33": 7}, "modes_that_carry_the_most_heat": [{"branch": 3, "at": "q = (0, 0, 1/7)", "equivalent_wavevectors": 2, "frequency_cm-1": 30, "speed_km_per_s": 4.7, "lifetime_ps": 51, "percent_of_heat": 4.2}, {"branch": 3, "at": "q = (0, 1/13, 0)", "equivalent_wavevectors": 2, "frequency_cm-1": 29, "speed_km_per_s": 4.3, "lifetime_ps": 54, "percent_of_heat": 4.0}, {"branch": 3, "at": "q = (0, 1/13, 1/7)", "equivalent_wavevectors": 4, "frequency_cm-1": 42, "speed_km_per_s": 4.3, "lifetime_ps": 27, "percent_of_heat": 3.2}, {"branch": 3, "at": "q = (1/9, 0, 0)", "equivalent_wavevectors": 2, "frequency_cm-1": 24, "speed_km_per_s": 4.1, "lifetime_ps": 47, "percent_of_heat": 2.5}, {"branch": 3, "at": "q = (1/9, 1/13, 0)", "equivalent_wavevectors": 4, "frequency_cm-1": 40, "speed_km_per_s": 4.3, "lifetime_ps": 20, "percent_of_heat": 2.2}, {"branch": 3, "at": "q = (1/9, 1/13, 1/7)", "equivalent_wavevectors": 4, "frequency_cm-1": 48, "speed_km_per_s": 4.1, "lifetime_ps": 18, "percent_of_heat": 1.7}, {"branch": 3, "at": "q = (1/9, 0, −1/7)", "equivalent_wavevectors": 2, "frequency_cm-1": 36, "speed_km_per_s": 4.2, "lifetime_ps": 32, "percent_of_heat": 1.7}, {"branch": 2, "at": "q = (0, 0, 1/7)", "equivalent_wavevectors": 2, "frequency_cm-1": 15, "speed_km_per_s": 2.3, "lifetime_ps": 87, "percent_of_heat": 1.7}], "heat_capacity_weighted_anharmonic_linewidth_percent_of_frequency": 1.9, "cubic_forces_at_classical_thermal_displacements_percent_of_harmonic": 18, "four_phonon_percent_of_heat_carrying_phonons_scattering": 5, "tunnelling_percent_of_conductivity": 5}, "ground_state": {"method": "r²SCAN", "program": "dft", "energy_above_hull_meV_per_atom": 13, "magnetic_order": "none"}, "notes_on_the_results": {"notes": ["The conductivity would be 5% higher without four-phonon scattering, and unchanged in the relaxation-time approximation.", "Our own correction for the longest sound waves, which phono3py's mesh samples poorly, gives 15% of the conductivity.", "The grains' walls are taken to scatter every phonon. The conductivity in grains includes 0.14 W/(m K) of tunnelling, which was calculated again with the walls' scattering added to the modes' widths. The values by axis within one grain include tunnelling.", "Tunnelling isn't calculated again for the mean values without four-phonon scattering and with one isotope of each element, but is held at 0.13 W/(m K).", "By the fitted force constants, the lowest optical mode at Γ is 72 cm⁻¹, with 42% of its kinetic energy on Hf (20% on Hf2 and 15% on Hf1), 28% on As (11% on As3) and 23% on Pd (14% on Pd2); and the lowest mode of the waves that double the cell, at q = (0, 0, 1/2), is 43 cm⁻¹, moving the atoms mostly along b, with 44% of its kinetic energy on Hf (21% on Hf1 and 19% on Hf2), 34% on Pd (16% on Pd2 and 14% on Pd3) and 21% on As. A mode can be low because its atoms are heavy, so these shares needn't show which atom is held most loosely.", "A separate calculation of its harmonic spectrum, by frozen waves, found no imaginary mode at its own wavevectors."]}, "run_times": {"this_property": ["Drawing of randomly displaced supercells: 2 s on 4 vCPUs (AMD EPYC).", "r²SCAN single point, 146 runs: from 20 s (33 atoms, 36 k-points) to 4.9 min (55 atoms, 4×4×4 k-mesh) on 16 vCPUs, summing to 2.6 h.", "phono3py and FourPhonon, phonon Boltzmann transport with three-phonon scattering and randomly sampled four-phonon processes, after a fit of force constants to given forces (11 atoms, 819 three-phonon q-points): 5.7 min on 16 vCPUs (AMD EPYC).", "Together these used 44 vCPU-hours."]}}